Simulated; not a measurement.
{"formula": "Cs2Rb3H5", "space_group": "C2/m", "property": "Bader charges", "method": {"name": "r²SCAN+rVV10, with Bader's analysis of the density", "program": "our DFT code", "known_error": "In our tests on over 100 crystals, our DFT code's and VASP's mean charges of an element differed by 0.01 e in the median, and by about 0.3 e at most, in perchlorates, where our DFT code's match a calculation with all the electrons."}, "notes": ["A Bader charge is not an oxidation state: in a salt it's usually smaller, and in an alloy it also counts how the atoms share the space.", "Our own script averages the atoms' charges, and gives any maximum of the density on a bond between two like atoms of a non-metal or metalloid to those atoms.", "The remaining notes are on the crystal's structure and ground state.", "The gap in r²SCAN+rVV10 is typically 20 to 30% too narrow, by our tests."], "values": {"mean_charges_e": {"Cs": 0.76, "Rb": 0.77, "H": -0.76}, "mean_basin_volumes_Å3": {"Cs": 43.2, "Rb": 31.5, "H": 20.5}}, "structure": {"cell": {"a": 15.193, "b": 4.232, "c": 10.94, "beta": 125.78}, "sites": [["Cs", "4i", 0.1761, 0, 0.7713], ["Rb", "2a", 0, 0, 0], ["Rb", "4i", 0.3877, 0, 0.6233], ["H", "2d", 0, 0.5, 0.5], ["H", "4i", 0.2004, 0, 0.3089], ["H", "4i", 0.4059, 0, 0.0871]], "relaxed_in": "r²SCAN+rVV10", "starting_structure": "a calculated one from the Alexandria database"}, "ground_state": {"method": "r²SCAN+rVV10", "program": "our DFT code", "energy_above_hull_meV_per_atom": 27, "magnetic_order": "none"}, "run_times": {"this_property": ["Our DFT code, r²SCAN+rVV10 single point with Bader charges (10 atoms, 144 k-points): 4 s on 16 vCPUs (AMD EPYC)."]}}